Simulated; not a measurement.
{"formula": "Ca3Ir4Sn4", "space_group": "I-43m", "property": "relaxed structure and formation energy", "method": {"name": "r²SCAN", "program": "our DFT code", "known_error": "On alloys and other crystals with few anions or none in our tests, it missed measured formation enthalpies by 0.05 eV per atom and volumes by 1.5% on average. Its competing phases and elements may have used any of our builds. Put on one zero, their energies agreed within 0.13 meV per atom in nine of ten, but about one magnetic run in fifty ended in another state."}, "notes": ["A learned potential took the relaxation's first steps, and DFT finished it. No distortion of lower symmetry was looked for, except any that an order of spins or orbitals brings, so the crystal may be unstable against one.", "The values with spin–orbit coupling rest on a further run, with no atom moved. All the others leave it out. In our tests on six compounds, our DFT code and VASP differed by 0.01 eV per atom on average in the coupling's effect on the formation energy.", "The hull is built from a list of measured and predicted phases of these elements, in the same method. Most of those were relaxed by a learned potential and then loosely by DFT, which in a few left the potential's cell as it was.", "In our tests the cohesive energies of 22 transition metals missed by 0.4 eV per atom on average, and a compound carries its elements' errors in proportion.", "The states at the Fermi level are averaged over about 0.1 eV.", "The formation energy is relative to fcc Ca, fcc Ir and grey Sn.", "Our list of phases has no other structure of this formula, so none was compared.", "r²SCAN puts grey tin, the reference for Sn, about 0.1 eV per atom too far below white tin, the metal (against the real difference in Mehl et al., arXiv:2010.07168). So a metal's formation energy can be about 0.1 eV too high for each Sn atom, as our fit to measured intermetallics also finds, with a wide scatter. That changes its energy above the hull only where elemental Sn is a competing phase."], "structure": {"cell": {"a": 8.005}, "sites": [["Ca", "6b", 0, 0.5, 0.5], ["Ir", "8c", 0.126, 0.126, 0.126], ["Sn", "8c", 0.3075, 0.3075, 0.3075]], "relaxed_in": "r²SCAN", "before_relaxation": {"source": "a calculated one from the Alexandria database", "space_group": "I-43m", "cell": {"a": 8.065}, "sites": [["Ca", "6b", 0, 0.5, 0.5], ["Ir", "8c", 0.1258, 0.1258, 0.1258], ["Sn", "8c", 0.307, 0.307, 0.307]]}}, "values": {"formation_energy_eV_per_atom": -0.558, "energy_above_hull_meV_per_atom": 47, "cohesive_energy_eV_per_atom": 4.9, "band_gap_eV": 0.0, "states_at_fermi_level_per_eV_per_atom": 0.67, "unenhanced_sommerfeld_coefficient_mJ_per_K2_per_mol_of_atoms": 1.58, "density_g_per_cm3": 8.83, "volume_Å3_per_atom": 23.31, "magnetic_order": "none", "formation_energy_with_spin_orbit_eV_per_atom": -0.544, "band_gap_with_spin_orbit_eV": 0.0, "states_at_fermi_level_with_spin_orbit_per_eV_per_atom": 0.65, "dimensions_of_bonding": 3, "is_polar": false, "nearest_neighbours_Å": {"Ir–Sn": 2.52, "Ca–Sn": 3.29}, "neighbours": {"Ca": "8 Sn (4 at 3.29 and 4 at 3.81 Å), 4 Ir at 3.32 Å and 4 Ca at 4.00 Å", "Ir": "4 Sn (1 at 2.52 and 3 at 2.66 Å), 3 Ir at 2.85 Å and 3 Ca at 3.32 Å", "Sn": "4 Ir (1 at 2.52 and 3 at 2.66 Å) and 6 Ca (3 at 3.29 and 3 at 3.81 Å)"}, "lowest_mixture_of_other_formulas": [{"formula": "CaIrSn2", "space_group": "Cmcm", "share_of_atoms": 0.727, "formation_energy_eV_per_atom": -0.629, "structure_is_from": "the Materials Project"}, {"formula": "CaIr2", "space_group": "P6_3/mmc", "share_of_atoms": 0.273, "formation_energy_eV_per_atom": -0.545, "structure_is_by_analogy": true}], "energy_above_that_mixture_meV_per_atom": 47}, "notes_on_the_results": {"notes": ["The relaxed crystal is itself among the listed phases, one built by analogy with a form of Sr₃Ir₄Sn₄.", "No lower state came from starting with parallel or opposed spins."]}, "run_times": {"relaxation_and_ground_state": ["The learned potential PET-MAD, first guess at the structure, which DFT may not use (11 atoms): 14 s on 4 vCPUs (AMD EPYC).", "Our DFT code, r²SCAN single point, 8 runs (11 atoms): from 9 s (5×5×5 k-mesh, light settings) to 26 s (5×5×5 k-mesh, spin-polarised, light settings) on 4 vCPUs (AMD EPYC), summing to 1.9 min.", "Our DFT code, r²SCAN single point, 4 runs (22 atoms, 108 k-points, spin-polarised, light settings): 7 to 30 s each on 16 vCPUs (AMD EPYC), summing to 72 s.", "Our DFT code, r²SCAN relaxation (11 atoms, 6×6×6 k-mesh, 5 steps): 21 s on 4 vCPUs (AMD EPYC).", "Our DFT code, r²SCAN single point with band energies (11 atoms, 6×6×6 k-mesh, bands at 50 k-points): 25 s on 4 vCPUs (AMD EPYC).", "Our DFT code, r²SCAN single point with density of states (11 atoms, 5×5×5 k-mesh, 10×10×10 k-mesh for the density of states): 21 s on 4 vCPUs (AMD EPYC).", "Our DFT code, r²SCAN+SOC single point with density of states (11 atoms, 5×5×5 k-mesh, 10×10×10 k-mesh for the density of states): 26 s on 16 vCPUs (AMD EPYC).", "Together these used 39 vCPU-minutes."]}}